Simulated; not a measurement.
{"formula": "Cs2CaPu3O12", "space_group": "P-1", "property": "magnetic ordering temperature, exchange couplings and magnons", "method": {"name": "r²SCAN+U (U = 1 eV on Pu) fit to collinear orders' energies, with a classical Monte Carlo", "program": "The DFT code and UppASD 6.0.2", "known_error": "Our tests had too few crystals with such spins to give its error."}, "notes": ["These values belong to the calculated collinear order, which may well not be the real one, and another order would have others.", "The couplings are from the energies of collinear orders, with the relaxed crystal held. 26 runs were made, in cells of up to 36 atoms. The k-meshes have 18 to 27 points.", "The Curie–Weiss temperature is much rougher than an ordering temperature, and can have the wrong sign where couplings compete.", "With a U the couplings and magnons may still be too strong. Classical spins order too low, which can hide that in the temperature.", "An element's sites are numbered as they come in the structure.", "The remaining notes are on the crystal's structure and ground state.", "With spin–orbit coupling a gap in r²SCAN+U is usually too narrow, so it needn't be nearer the real one than the gap without.", "r²SCAN+U can choose the wrong magnetic order, or give one to a crystal that really has none.", "With a U, an order of the f orbitals can distort a crystal far more than it really does."], "caution": "The crystal's structure or ground state is in some doubt; see the notes after the results.", "structure": {"cell": {"a": 7.627, "b": 7.641, "c": 7.679, "alpha": 62.6, "beta": 63.52, "gamma": 63.11}, "sites": [["Cs", "2i", 0.3956, 0.3703, 0.3762], ["Ca", "1a", 0, 0, 0], ["Pu", "1b", 0, 0, 0.5], ["Pu", "1c", 0, 0.5, 0], ["Pu", "1d", 0.5, 0, 0], ["O", "2i", 0.0701, 0.7092, 0.6603], ["O", "2i", 0.0726, 0.6483, 0.0755], ["O", "2i", 0.0891, 0.0555, 0.6525], ["O", "2i", 0.3049, 0.3164, 0.925], ["O", "2i", 0.3207, 0.9319, 0.2907], ["O", "2i", 0.3502, 0.9236, 0.9262]], "relaxed_in": "r²SCAN+U (U = 1 eV on Pu)", "starting_structure": "a calculated one from the Alexandria database"}, "values": {"curie_temperature_K": null}, "ground_state": {"method": "r²SCAN+U", "program": "dft", "energy_above_hull_meV_per_atom": 38, "magnetic_order": "ferrimagnetic", "kind_of_order_is_decided_in_this_method": false}, "notes_on_the_results": {"notes": ["Because of the f moments of Pu, none of the figures below is given as a value.", "They are fitted to E = −Σ J e·e over pairs of unit vectors, so a positive J favours parallel spins. There are 16 couplings, out to 7.7 Å, which take in those of longer bonds. Of the couplings, 11 are too small to tell from none, and taken as none. The fit has no separate term for 2 bonds within that reach, the shortest at 7.68 Å, so their couplings are either missing or taken in by others. The fit misses the energies by 0.17 meV per spin, where those energies span 9.1 meV per spin. With only 7 of the couplings it misses by 0.22, so the others may be standing in for something else, and the results are rough. The spins are Pu2 2.0, Pu3 1.0 and Pu1 1.0 μB, by the orders' net moments. Spin–orbit coupling is left out, and the functional describes the f moments of Pu badly, so what follows may be far from the truth.", "The chief couplings in meV, each with the first atom's number of such neighbours and how their spins lie: Pu2–Pu1 −0.99 (2 at 3.98 Å, opposed), +0.25 (2 at 6.97 Å, opposed); Pu2–Pu3 +3.36 (2 at 3.99 Å, parallel); Pu3–Pu1 −3.37 (2 at 4.03 Å, opposed); Pu2–Pu2 +0.31 (2 at 7.68 Å, parallel).", "All of one atom's couplings add up to: Pu2 +8.82, Pu3 +13.5, Pu1 +8.24 meV. In such a sum each counts as positive where it favours this order. In the model, parallel spins lie 5.5 meV per spin above this order, with the structure held.", "In the model this order is stable against every small turn, so no spiral, canting or other order lies lower.", "In a classical Monte Carlo (UppASD) it orders at 19 K, against 40 K in mean field. The Curie–Weiss temperature is +6.4 K for these classical spins. In a ferrimagnet the Curie–Weiss temperature describes only the susceptibility far above the transition, and says little about the transition itself.", "Magnons, by UppASD's linear spin-wave theory without anisotropy: their band is 31 meV wide, and the stiffness D of ħω = Dq² is 51 meV Å², the geometric mean of three principal values that run from 11 to 140. That is an exchange stiffness A of 0.12 pJ/m.", "With the same couplings, quantum spins that all had one S would have mean-field and Curie–Weiss temperatures (S + 1)/S times as large as these classical ones. But the model's moments differ in size, and if the real spins do too, no such factor holds.", "The remaining notes are on the crystal's structure and ground state.", "The crystal's relaxation began in space group R-3m with 18 atoms in the primitive cell, and didn't keep that symmetry.", "The ground state's moments on plutonium are the spins alone, without the orbital moments that spin–orbit coupling brings. The real moments on plutonium, and their order, may be quite different, or they may vanish.", "The magnetic order is undecided, since the lowest states are too close to rank with confidence."]}, "run_times": {"this_property": ["r²SCAN+U single point, 26 runs (spin-polarised): from 17 s (18 atoms, 3×3×3 k-mesh) to 5.1 min (36 atoms, 18 k-points) on 16 vCPUs, summing to 56 min.", "UppASD, classical Heisenberg Monte Carlo temperature scan with the model's ground state and spin waves (3 spins and 9 couplings per cell, supercells of some thousands of spins): 36 s on 16 vCPUs (AMD EPYC).", "Together these used 15 vCPU-hours."]}}